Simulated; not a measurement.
{"formula": "LaBeGe2", "space_group": "Cmcm", "property": "optical response and colour of a metal", "method": {"name": "r²SCAN", "program": "dft", "known_error": "In our tests on 21 metals, its reflectance near 633 nm missed the measured one by 4 percentage points in the median, but by 19 to 28 in copper, TiN and AuAl₂, and in an earlier test by 38 in VN."}, "notes": ["The spectrum is that of independent particles, without local fields or spin–orbit coupling. The free electrons' damping isn't calculated, but taken as 0.1 eV. The transitions between bands are smeared by 0.1 eV, and their lifetimes, which would smooth peaks and dips, are left out.", "A reflectance is a flat surface's at normal incidence, and the colour is that of its mirror reflection in daylight. They and ε are means over polarisations. The film is free-standing and has that mean ε, and the sunlight is AM1.5G. The sphere is far smaller than the wavelength, and a value for a range is a mean over photon energy.", "r²SCAN misplaces the f levels of La, so the transitions from or to them are unreliable.", "The lowest plasmon is taken as the first energy at which ε₁ rises through zero with an ε₂ under 2, or under 5 if that zero is sharp. The strongest peak of energy loss can lie far higher. Over 8 eV ε₁ often grazes zero, so the plasmon can be many eV wide, and another zero could have counted. Its energy hasn't been tested against measurement."], "structure": {"cell": {"a": 4.417, "b": 16.361, "c": 4.3}, "sites": [["La", "4c", 0, 0.1066, 0.25], ["Be", "4c", 0, 0.3187, 0.25], ["Ge", "4c", 0, 0.4598, 0.25], ["Ge", "4c", 0, 0.7503, 0.25]], "relaxed_in": "r²SCAN", "starting_structure": "a guess, made by putting other elements into another crystal's structure, and relaxing or resizing it with learned potentials"}, "values": {"unscreened_plasma_energy_of_free_electrons_eV": 4.97, "least_unscreened_plasma_energy_over_polarisations_eV": 2.23, "polarisation_of_plasmon_and_onset": "along c", "lowest_plasmon_eV": 14.76, "interband_onset_eV": null, "reflectance_percent": {"450 nm": 53, "550 nm": 53, "633 nm": 54, "650 nm": 54}, "permittivity_at_633_nm": {"ε1": 2.9, "ε2": 19}, "interband_ε2": {"0.5 eV": 59, "0.75 eV": 44, "1 eV": 31, "1.25 eV": 21, "1.5 eV": 18, "2 eV": 20, "3 eV": 16, "5 eV": 9.6}, "colour_CIELAB": {"L*": 78, "a*": 0, "b*": 0, "C*": 0}, "sunlight_absorbed_by_an_opaque_piece_percent": 40, "daylight_through_a_10_nm_film_percent": 22, "width_of_hyperbolic_range_eV": 0.0, "absorption_of_a_small_sphere_in_water_um2_per_um3": {"400 to 700 nm": 14, "700 to 1350 nm": 5.0}, "mean_interband_ε2_from_800_to_2500_nm": 33}, "ground_state": {"method": "r²SCAN", "program": "dft", "energy_above_hull_meV_per_atom": 18, "magnetic_order": "none"}, "notes_on_the_results": {"notes": ["The free electrons' plasma energy is 4.97 eV (5.5 along a, 2.2 along b and 6.3 along c). The plasmon is given for light polarised along c, where the crystal conducts best. With the transitions between bands, the lowest plasmon lies at 14.76 eV, where that polarisation's ε₁ rises through zero and ε₂, with the free electrons' part, is 0.28.", "For light polarised along c, the ε₂ of the transitions between bands is already over 1 at 0.3 eV, the lowest energy that is looked at, so no onset is given. A clear window, in which it stays under 1 just above the plasmon, is looked for only where the plasmon lies under 5 eV.", "At 633 nm, by axis, ε is −1.6 + 14i along a, 15 + 25i along b and −4.5 + 19i along c. Depending on the polarisation, it reflects 50% along a, 53% along b and 58% along c, a contrast of 8 points.", "The absorption of a small sphere of it in water has no strong, clear peak between 0.5 and 5 eV, but rises to 56 μm² per μm³ by 5 eV. The sphere's plasmon needs ε₁ near −3.5 and a small ε₂.", "From 0.34 eV to 3.46 eV, ε₁ is negative for one polarisation and positive for another. But to count as hyperbolic it has to be larger in size than ε₂ in both, and no such range is 0.05 eV wide. Within that stretch it comes nearest at 1.39 eV, where ε is −12 + 18i along a, 15 + 17i along b and −20 + 23i along c."]}, "run_times": {"this_property": ["r²SCAN single point with independent-particle optics (8 atoms, 384 k-points, 192-point k-mesh for the optics, 114 bands, k·p interpolation between the k-points): 2.0 min on 4 vCPUs (Intel Xeon)."]}}